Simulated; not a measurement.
{"formula": "SrCa2AsCl3", "space_group": "P4/mmm", "property": "relaxed structure and formation energy", "method": {"name": "r²SCAN+rVV10", "program": "dft"}, "notes": ["A learned potential took the relaxation's first steps, and DFT finished it. No distortion of lower symmetry was looked for, except any that an order of spins or orbitals brings, so the crystal may be unstable against one.", "The hull is built from a list of measured and predicted phases of these elements, in the same method. Most of those were relaxed by a learned potential and then loosely by DFT, which in a few left the potential's cell as it was.", "A label such as Cl1 counts that element's sites, in the structure's order.", "The formation energy is relative to fcc Sr (ferromagnetic in r²SCAN+rVV10, unlike the real metal; the moments lower that metal by about 8 meV per Sr atom), fcc Ca, grey As and Cl₂ molecules.", "Our list of phases has no other structure of this formula, so none was compared.", "The gap in r²SCAN+rVV10 is typically 20 to 30% too narrow, by our tests."], "structure": {"cell": {"a": 5.788, "c": 5.952}, "sites": [["Sr", "1a", 0, 0, 0], ["Ca", "2e", 0, 0.5, 0.5], ["As", "1b", 0, 0, 0.5], ["Cl", "1d", 0.5, 0.5, 0.5], ["Cl", "2f", 0, 0.5, 0]], "relaxed_in": "r²SCAN+rVV10", "before_relaxation": {"source": "a calculated one from the Open Quantum Materials Database", "space_group": "P4/mmm", "cell": {"a": 5.831, "c": 5.997}, "sites": [["Sr", "1a", 0, 0, 0], ["Ca", "2e", 0, 0.5, 0.5], ["As", "1b", 0, 0, 0.5], ["Cl", "1d", 0.5, 0.5, 0.5], ["Cl", "2f", 0, 0.5, 0]]}}, "values": {"formation_energy_eV_per_atom": -2.35, "energy_above_hull_meV_per_atom": 41, "cohesive_energy_eV_per_atom": 4.26, "band_gap_eV": 1.79, "gap_is_direct": true, "least_direct_gap_eV": 1.79, "density_g_per_cm3": 2.91, "volume_Å3_per_atom": 28.49, "magnetic_order": "none", "dimensions_of_bonding": 3, "is_polar": false, "nearest_neighbours_Å": {"Ca–As": 2.89, "Ca–Cl": 2.89, "Sr–Cl": 2.89}, "neighbours": {"Sr": "4 Cl at 2.89 Å and 2 As at 2.98 Å [SrCl₄As₂ octahedron]", "Ca": "2 As at 2.89 Å and 4 Cl (2 at 2.89 and 2 at 2.98 Å) [CaAs₂Cl₄ octahedron]", "As": "4 Ca at 2.89 Å and 2 Sr at 2.98 Å", "Cl1": "4 Ca at 2.89 Å", "Cl2": "2 Sr at 2.89 Å and 2 Ca at 2.98 Å"}, "lowest_mixture_of_other_formulas": [{"formula": "Ca2AsCl", "space_group": "I4_1/amd", "share_of_atoms": 0.571, "formation_energy_eV_per_atom": -1.984, "structure_is_from": "our own calculations"}, {"formula": "SrCl2", "space_group": "Pnma", "share_of_atoms": 0.429, "formation_energy_eV_per_atom": -2.932, "structure_is_by_analogy": true}], "energy_above_that_mixture_meV_per_atom": 41}, "notes_on_the_results": {"notes": ["Through its 2 As and 4 Cl, Sr shares edges with 8 Ca, and corners with 6 Sr (Sr–Cl/As–Sr 180°). Through its 2 As and 4 Cl, Ca shares edges with 4 Sr and 4 Ca, and corners with 6 Ca (Ca–Cl/As–Ca 180°).", "The SrCl₂ in the mixture lies 9 meV per atom below a measured form, which is in space group Fm-3m (COD 1541509).", "No moments survive from a start with parallel spins.", "The band gap is direct, at Γ."], "on_the_method": {"known_error": "On compounds with a large volume per atom in our tests, it missed measured formation enthalpies by 0.06 eV per atom and volumes by 1.7% on average. Its competing phases and elements may have used any of our builds. Put on one zero, their energies agreed within 0.13 meV per atom in nine of ten, but about one magnetic run in fifty ended in another state."}}, "run_times": {"relaxation_and_ground_state": ["The learned potential PET-MAD, first guess at the structure, which DFT may not use (7 atoms): 13 s on 4 vCPUs (AMD EPYC).", "r²SCAN+rVV10 single point, 2 runs (7 atoms): 8 s (200 k-points) and 16 s (48 k-points, spin-polarised) on 4 vCPUs (Intel Xeon).", "r²SCAN+rVV10 relaxation (7 atoms, 48 k-points, 5 steps): 11 s on 4 vCPUs (Intel Xeon).", "r²SCAN+rVV10 single point with band energies, 2 runs (7 atoms, 48 k-points): 7 s (bands at 3 k-points) and 11 s (bands at 54 k-points) on 4 vCPUs (Intel Xeon).", "Together these used 4.4 vCPU-minutes."]}}